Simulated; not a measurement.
{"property": "how strain changes a point defect's energies", "host": "fluorite-type NiSi2", "formula": "NiSi2", "defect": "In on a site of Si", "symbol": "In_Si", "method": "Plane-wave PAW DFT, in a supercell of 96 sites with 6×6×6 k-points, Methfessel–Paxton smearing of 0.2 eV and the defect's own symmetry, at 0 K and without vibrations, dispersion or spin–orbit coupling. It started on that site and was rattled and relaxed, and no other site was searched. PBEsol relaxed the atoms to 0.005 eV/Å without strain, and to 0.01 at each strain of the series. r²SCAN and RPBE each moved the atoms again, without strain. Each method has its own lattice and elastic constants, and its cutoff's middle is 390 eV in PBEsol, 570 eV in r²SCAN and 390 eV in RPBE. Each relaxed cell was searched for lower electronic states of that symmetry. A strained one starts from the unstrained structure and magnetic order, so another form may come lower under strain. Dipoles come from the stress less the perfect supercell's, averaged over the defect's own symmetry.", "known_error": "On about 4×4×4 k-points the main method (PBEsol, or RPBE in Fe, Co and Ni) missed 63 measured volumes of solutes and vacancies in elemental metals by just over 25% of their mean size on average, with every clear sign right, which narrowly fails a mark that was set beforehand. It was worst in iron and for both vacancies that were checked, whose contractions came out about twice the measured ones. No compound was checked. The series' departures from straight lines depend on the k-mesh, and are unsure.", "definitions": "Strain and stress are positive in tension. The conventional cell's a lies along x and its b in the plane of x and y, and tensors are listed as xx, yy, zz, yz, xz and xy. The elastic dipole is minus the formation energy's slope in the strain, with the atoms' chemical potentials fixed. The relaxation volume is that energy's slope in the pressure, where 1 Å³ is 6.24 meV/GPa. It's the crystal's change of volume at a fixed number of sites. An atom's listed neighbours are only its nearest, and may leave out bonds that are over about a tenth longer. Under biaxial strain the crystal is a film on the named plane with a free face, and under uniaxial stress a bar along the named direction with free sides, both by linear elasticity.", "notes": [], "host_crystal": {"space_group": "Fm-3m", "a_b_c_Å": {"PBEsol": [5.39, 5.39, 5.39], "r²SCAN": [5.386, 5.386, 5.386], "RPBE": [5.479, 5.479, 5.479]}, "volume_per_atom_Å3": {"PBEsol": 13.05, "r²SCAN": 13.02, "RPBE": 13.7}, "bulk_modulus_GPa": {"PBEsol": 160, "r²SCAN": 162, "RPBE": 138}, "elastic_constants_in_PBEsol_GPa": {"C11": 198, "C12": 141, "C44": 81}}, "structure_in_PBEsol": {"point_group_within_0.04_Å": "-43m", "in_words": "One In has 4 Ni at 2.48 Å and 6 Si at 2.74 Å, and lies on a site of Si, which in the perfect crystal has 4 neighbours at a mean 2.33 Å.", "nearest_atoms_Å": ["In 0.00 0.00 0.00", "Ni -1.43 -1.43 -1.43", "Ni 1.43 1.43 -1.43", "Ni 1.43 -1.43 1.43", "Ni -1.43 1.43 1.43", "Si 0.00 2.74 0.00", "Si 0.00 0.00 2.74", "Si 0.00 0.00 -2.74", "Si 0.00 -2.74 0.00", "Si 2.74 0.00 0.00", "Si -2.74 0.00 0.00"]}, "Bader_charges_and_volumes_in_PBEsol": "In +0.49 e and 15.8 Å³; the perfect host's Ni -0.98 e and 13.4 Å³; the perfect host's Si +0.49 e and 12.9 Å³", "elastic_dipole_eV": {"PBEsol": [8.4, 8.4, 8.4, 0.0, 0.0, 0.0], "r²SCAN": [8.9, 8.9, 8.9, 0.0, 0.0, 0.0], "RPBE": [8.3, 8.3, 8.3, 0.0, 0.0, 0.0]}, "relaxation_volume_Å3": {"PBEsol": 8.4, "r²SCAN": 8.8, "RPBE": 9.7}, "slopes_of_the_formation_energy": {"meV_per_%_of_biaxial_strain": {"(0 0 1)": {"PBEsol": -48, "r²SCAN": -54, "RPBE": -49}}, "meV_per_%_of_strain_under_uniaxial_stress": {"[1 0 0]": {"PBEsol": -14, "r²SCAN": -16, "RPBE": -14}}}, "agreement_of_the_methods": "Each of the defect's volumes and slopes has 3 methods. Of the 3 that aren't close to zero, they agree on every sign, and their range is a median 13% of the largest size.", "series_in_PBEsol": {"hydrostatic_pressure": {"volume_change_%": [-1.5, 0.0, 1.5], "pressure_GPa": [2.49, 0.0, -2.32], "defect": {"change_in_formation_energy_meV": [128, 0, -124], "mean_distance_from_In_to_its_4_nearest_Ni_Å": [2.471, 2.484, 2.498]}}, "biaxial_strain_on_(0 0 1)": {"strain_%": [-2.0, -1.0, 0.0, 1.0, 2.0], "stress_GPa": [-3.0, -1.44, 0.0, 1.37, 2.76], "volume_change_per_unit_strain": 0.57, "defect": {"change_in_formation_energy_meV": [124, 58, 0, -36, -55], "mean_distance_from_In_to_its_4_nearest_Ni_Å": [2.475, 2.479, 2.484, 2.49, 2.495]}}, "uniaxial_stress_along_[1 0 0]": {"strain_%": [-1.0, 0.0, 1.0], "stress_GPa": [-0.8, 0.0, 0.81], "volume_change_per_unit_strain": 0.17, "defect": {"change_in_formation_energy_meV": [18, 0, -10], "mean_distance_from_In_to_its_4_nearest_Ni_Å": [2.483, 2.484, 2.486]}}}, "run_times": ["PBEsol relaxation, in the DFT code (96 atoms): 21 s on 16 vCPUs (AMD EPYC).", "PBEsol relaxation and search for lower states of the perfect supercell, in the DFT code (96 atoms): 55 s on 16 vCPUs (AMD EPYC).", "PBEsol relaxation and search for lower states, in the DFT code (96 atoms): 144 s on 16 vCPUs (Intel Xeon).", "PBEsol relaxations and searches for lower states under strain of the perfect supercell, in the DFT code, 3 runs (96 atoms): 97 to 246 s each on 16 vCPUs (AMD EPYC).", "PBEsol relaxations and searches for lower states under strain, in the DFT code, 3 runs (96 atoms): 442 to 935 s each on 16 vCPUs (Intel Xeon).", "r²SCAN relaxation and search for lower states of the perfect supercell, in the DFT code (96 atoms): 91 s on 16 vCPUs (AMD EPYC).", "r²SCAN relaxation and search for lower states, in the DFT code (96 atoms): 305 s on 16 vCPUs (Intel Xeon).", "RPBE relaxation and search for lower states of the perfect supercell, in the DFT code (96 atoms): 55 s on 16 vCPUs (AMD EPYC).", "RPBE relaxation and search for lower states, in the DFT code (96 atoms): 213 s on 16 vCPUs (Intel Xeon)."]}